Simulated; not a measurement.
{"fragment": "RuO2", "formula": "RuO2", "covered_by": "CO*, 8 in the cell, or 7.9 a nm²", "face": "Ru(0001)", "about": "Part of a network of reactions for the thermal atomic layer deposition of Ru on itself. The slab was cut from the crystal at rev-vdW-DF2's lattice (a = 2.711, c = 4.276 Å), and is 6.4 Å thick, with its lowest 50% of atoms held. In rev-vdW-DF2's tests of this slab with Cl, CO and an adatom, a finer k-mesh than the energies' moved an energy of adsorption by up to 0.01 eV (0.5%), a wider cell (where the site was the same) by 0.01 eV (0.6%), and more held layers by 0.07 eV (3.3%), where the percentages are of those energies' mean size.", "method": "Plane-wave PAW DFT in our DFT code. rev-vdW-DF2 made the structures and vibrations, from starts that learned potentials proposed, and r²SCAN+rVV10, optB88-vdW and RPBE are single points on those structures. optB88-vdW is close kin to rev-vdW-DF2, so their agreement shows little. RPBE has no dispersion, so it binds large fragments too weakly, to the slab and to each other. A star marks what is adsorbed. Energies are electronic, with no zero-point energy unless they say so. PET-MAD ran with D3 dispersion. The slab is Ru64, with its lowest 32 atoms held, in a cell of 1.02 nm² by 22.5 Å, with a dipole correction. Its k-mesh is 2×2 shifted for structures and 3×3 shifted for energies, which are extrapolated from a Gaussian smearing of 0.2 eV. Each energy had a search for lower electronic states. rev-vdW-DF2's also tested for a magnet, and the other methods have spin only where it found one. In a bond or a structure the slab's atoms are marked (s) and the layer's (l), and z is from the slab's highest atom under the layer alone. Atoms count as bonded within 1.22 times the sum of their covalent radii plus 0.1 Å, and hollows of different stacking aren't told apart. Wavenumbers are with the slab held still, so by the reduced mass the stretch of a bond to one of its atoms is too low, by up to about half where that atom is much the lighter. The layer is held still too, so the stretch of a heavy atom's bond to one of its light atoms can be several times too low. The layer's copies are spectators, and whatever the equation names is added to them. Every structure has that same count, which stay whole on the slab but are arranged anew, and its energy is taken against the layer alone, as its own search arranged it, which needn't be the lowest way. What is added can squeeze the spectators into the rest of a small cell, which can cost more than on a wide face at this coverage. Only a metal atom that is added, bare or in a complex, may bond to spectators, and not if one of its ligands is their like. Any other bond to one counts as another species, and so as another step. Whether such a layer would form, or last at a process's temperature, isn't tested here.", "the_layer_alone_in_rev-vdW-DF2": {"copies_by_their_bonds": {"C to 1 Ru": 8}}, "known_errors": ["Against 9 binding energies of H, O and small molecules on Ru, Rh and Ir, derived from measurements, the mean absolute error was 0.33 eV (29% of the mean size) in rev-vdW-DF2, 0.49 (43%) in r²SCAN+rVV10, 0.33 (29%) in optB88-vdW and 0.29 (25%) in RPBE. In rev-vdW-DF2, all of them were too strong. RPBE's error is mostly that of NH₃ and two alkanes, which it binds too weakly or not at all. In rev-vdW-DF2, 7 differences between them of over 0.2 eV (0.61 on average) were 25% off, and 100% had the right sign. So rev-vdW-DF2 missed our pass mark (0.2 eV and 25%, with differences under 50% off and 85% right in sign). Trends between faces are barely tested. No measured case had a halogen, a precursor or a large ligand, or was on Mo or a compound.", "In all 26 whole reactions that were checked against tabulated enthalpies (of metal halides, carbonyls and RuO₄), all four methods put the way from the gaseous precursor to the film too far uphill, by a mean 1.6 to 1.9 eV a molecule (47% to 57% of the mean size). Their spread doesn't show this error, and how it's shared among the steps is unknown.", "That check is of clean faces. Among spectators only two values were checked, water's binding among O on Ru and CO's barrier to burning among O on Rh (with 0.44 of a layer, against the measured 0.5), and the mean absolute error was 0.18 eV (20% of the mean size) in rev-vdW-DF2, 0.33 (37%) in r²SCAN+rVV10, 0.18 (21%) in optB88-vdW and 0.27 (30%) in RPBE. These are too few for a pass.", "A lower arrangement may exist. A fragment that is no step's reactant has seldom had such a start.", "Of 161 random states and tops on covered faces, a search twice as long from another seed found one lower by over 0.1 eV for 29 (18%), by 1.12 eV at most, and only a higher one for 25. It found one for 1 of the 2 that had none.", "In 14 random cases with no spin in the narrower cells, VASP's r²SCAN+rVV10 gave the saddles' heights over their two ends within 0.008 eV of this program's on average (1.0% of their mean size), and 0.04 eV at worst."], "search": "The learned potential PET-MAD relaxed 72 starts, and then 32 changes to the lowest. Another learned potential relaxed the lowest again. DFT relaxed 5 of the proposed structures.", "reaction": "RuO2(g) → RuO2*", "its_energy_eV": {"covered": {"rev-vdW-DF2": -4.55, "r²SCAN+rVV10": -4.91, "optB88-vdW": -4.35, "RPBE": -2.38, "range": "2.53 eV, 63% of their mean size (0.56 eV without RPBE)", "signs": "agree"}, "clean": {"rev-vdW-DF2": -5.03, "r²SCAN+rVV10": -5.51, "optB88-vdW": -4.96, "RPBE": -3.54}}, "rise_from_the_clean_face_eV": {"rev-vdW-DF2": 0.48, "r²SCAN+rVV10": 0.59, "optB88-vdW": 0.6, "RPBE": 1.15, "range": "0.67 eV, 95% of their mean size (0.12 eV without RPBE)", "signs": "agree"}, "in_rev-vdW-DF2": {"bonded": "Ru to 4 Ru; O to 1 Ru (×2)", "bonded_on_the_clean_face": "Ru to 3 Ru; O to 2 Ru (×2)", "bonds_to_the_slab_Å": {"Ru1–Ru(s)": [2.37, 2.38, 2.82, 2.87], "O2–Ru(s)": [2.0], "O3–Ru(s)": [2.01]}, "own_bonds_Å": {"Ru1–O2": 1.85, "Ru1–O3": 1.84}, "bader_charge_e": -0.73, "bader_charges_e": {"Ru1": 0.85, "O2": -0.79, "O3": -0.79}, "work_function_eV": {"the_layer_alone": 6.34, "with_it": 6.49}, "wavenumbers_cm-1": "104 142 201 214 231 312 329 635 651", "to_the_nearest_spectators_Å": ["O3–C(l) 2.82", "O2–C(l) 3.00", "O3–C(l) 3.03"], "structure_Å": "Ru1 0.00 0.00 1.69; O2 -0.04 -1.83 1.98; O3 -0.02 1.82 1.99; Ru(s) -0.01 -2.35 0.05; Ru(s) -1.52 -0.08 -0.14; Ru(s) -0.02 2.29 0.04; Ru(s) 1.50 -0.08 -0.14; C(l) 2.75 2.31 1.85; C(l) 0.93 -4.66 1.84; C(l) -1.02 4.67 1.87"}, "run_times": ["a search for a fragment's layers with the learned potential PET-MAD (104 atoms): 2,716 s on 16 vCPUs (AMD EPYC).", "anneals by molecular dynamics, and relaxations with a learned potential, and not DFT (80 atoms): 136 s on one shared H100.", "relaxations with a learned potential, and not DFT, 2 runs (80 to 83 atoms): 2 s each on one shared H100.", "rev-vdW-DF2 relaxation of a slab in our DFT code, 9 runs (80 to 83 atoms): 74 to 438 s each on 16 vCPUs (AMD EPYC, Intel Xeon).", "rev-vdW-DF2 single point on a slab in our DFT code, with a search for lower electronic states, 3 runs (80 to 83 atoms): 24 to 327 s each on 16 vCPUs (AMD EPYC).", "a search for a fragment's poses with the learned potential PET-MAD (67 atoms): 90 s on 16 vCPUs (AMD EPYC).", "a search for a fragment's poses among spectators with the learned potential PET-MAD (83 atoms): 304 s on 16 vCPUs (AMD EPYC).", "r²SCAN+rVV10 single point on a slab in our DFT code, with a search for lower electronic states, 2 runs (80 to 83 atoms): 116 to 203 s each on 16 vCPUs (AMD EPYC).", "optB88-vdW single point on a slab in our DFT code, with a search for lower electronic states, 2 runs (80 to 83 atoms): 41 to 59 s each on 16 vCPUs (AMD EPYC).", "RPBE single point on a slab in our DFT code, with a search for lower electronic states, 2 runs (80 to 83 atoms): 36 to 42 s each on 16 vCPUs (AMD EPYC).", "rev-vdW-DF2 force constants of an adsorbate by finite differences in our DFT code (83 atoms): 253 s on 16 vCPUs (AMD EPYC)."]}